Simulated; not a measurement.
{"formula": "NaZn(CO3)2", "space_group": "R-3", "property": "magnetic ground state among collinear orders", "method": {"name": "r²SCAN", "program": "dft", "known_error": "On oxides and halides that come out as metals without a U in our tests, it told rightly whether a magnet has a net moment or is an antiferromagnet in 25 of 44, and gave moments to 32 of 38 that have no magnetic order. Its competing phases and elements may have used any of our builds. Put on one zero, their energies agreed within 0.13 meV per atom in nine of ten, but about one magnetic run in fifty ended in another state."}, "notes": ["The moments are spins alone, and a site's is that within a sphere whose radius is about 0.4 of its atom's shortest bond.", "r²SCAN can give a metal moments that are too large, or that the real one lacks, and can choose the wrong order."], "caution": "Some of these results are doubtful; see the notes after them.", "values": {"magnetic_order": "ferromagnetic", "kind_of_order_is_decided_in_this_method": false, "net_moment_μB_per_formula_unit": 1.0, "magnetisation_T": 0.11, "site_moments_μB": {"Zn": 0.06, "O": 0.1}, "spin_polarisation_at_fermi_level_percent": -100, "whole_band_gap_of_the_insulating_spin_eV": 5.5, "list_of_orders": [{"order": "parallel spins", "energy_meV_per_magnetic_atom": 0}, {"order": "no moments", "energy_meV_per_magnetic_atom": 94}]}, "structure": {"cell": {"a": 4.754, "c": 16.287}, "sites": [["Na", "3a", 0, 0, 0], ["Zn", "3b", 0, 0, 0.5], ["C", "6c", 0, 0, 0.24], ["O", "18f", 0.0226, 0.2792, 0.241]], "relaxed_in": "r²SCAN", "starting_structure": "a calculated one from the Alexandria database"}, "ground_state": {"method": "r²SCAN", "program": "dft", "energy_above_hull_meV_per_atom": 57}, "notes_on_the_results": {"notes": ["By their coarse meshes of k-points, the list's energies can be several meV off.", "The polarisation is averaged over about 0.1 eV, and is negative since it favours the minority spin.", "The magnetic order is undecided, since a rougher run with opposed spins, which are slight within the atomic spheres, ended near or below parallel spins and wasn't followed up. The values are for the lowest of the other states.", "No state is clearly lower than this one, of those found from five collinear starts. The list's distances and energies, per Zn, are from rougher runs with fewer k-points, on the structure relaxed from parallel spins. With the two compared states relaxed and with the full k-points, the best other state lies 89 meV per Zn higher. One rougher run, whose opposed spins are slight within the atomic spheres, ended 0.3 meV per Zn above parallel spins, and isn't counted among the other states. So parallel spins may lead by less or not at all.", "It is a half-metal, with its gap in the majority spin. The crystal's carriers and moments are those of holes in its anions' p bands. A functional without exact exchange spreads such holes too far, and so can a hybrid on the same symmetric structure. A real crystal would probably trap them, on single anions or in bonds between two, and not be a magnetic metal."]}}